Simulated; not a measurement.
{"formula": "Y2Cr4Al3C3", "space_group": "C2/c", "property": "Bader charges", "method": {"name": "r²SCAN, with Bader's analysis of the density", "program": "our DFT code", "known_error": "In our tests on over 100 crystals, our DFT code's and VASP's mean charges of an element differed by 0.01 e in the median, and by about 0.3 e at most, in perchlorates, where our DFT code's match a calculation with all the electrons."}, "notes": ["Sites are numbered by element in the order of the structure's list, and are given only where an element's atoms differ by 0.05 e or more.", "A Bader charge is not an oxidation state: in a salt it's usually smaller, and in an alloy it also counts how the atoms share the space.", "Our own script averages the atoms' charges, and gives any maximum of the density on a bond between two like atoms of a non-metal or metalloid to those atoms.", "Electrons between the atoms, as in an electride, count as an atom's unless the density has a maximum there.", "The remaining notes are on the crystal's structure and ground state.", "r²SCAN can give a metal moments that are too large, or that the real one lacks, and can choose the wrong order."], "values": {"mean_charges_e": {"Y": 1.65, "Cr": 0.77, "Al": -0.46, "C": -1.67}, "charges_of_unlike_sites_e": {"C1": -1.71, "C2": -1.65}, "mean_basin_volumes_Å3": {"Y": 14.0, "Cr": 11.4, "Al": 18.9, "C": 11.8}}, "structure": {"cell": {"a": 9.305, "b": 5.379, "c": 13.598, "beta": 103.14}, "sites": [["Y", "8f", 0.0402, 0.079, 0.883], ["Cr", "8f", 0.1075, 0.4046, 0.0725], ["Cr", "8f", 0.232, 0.4226, 0.4276], ["Al", "4e", 0, 0.4228, 0.25], ["Al", "8f", 0.2483, 0.1652, 0.2503], ["C", "4c", 0.25, 0.25, 0], ["C", "8f", 0.09, 0.2705, 0.4999]], "relaxed_in": "r²SCAN", "starting_structure": "a calculated one from the Open Quantum Materials Database"}, "ground_state": {"method": "r²SCAN", "program": "our DFT code", "energy_above_hull_meV_per_atom": 0, "magnetic_order": "antiferromagnetic"}, "run_times": {"this_property": ["Our DFT code, r²SCAN single point with Bader charges (24 atoms, 300 k-points, spin-polarised): 2.8 min on 16 vCPUs (AMD EPYC)."]}}